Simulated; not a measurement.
{"formula": "Zr5Si2Te", "space_group": "I4/mcm", "property": "surface energy and work function", "of": {"face": "(0 0 1)", "termination": "half a plane of Te, with 2 Zr at 1.42 Å beneath it as cut"}, "method": {"name": "r²SCAN on a slab", "program": "dft", "known_error": "In our r²SCAN tests, work functions were 0.2 eV too low on average and up to 0.7 (37 faces of 16 crystals), and five elements' mean surface energies within 21% of measurement; compounds' are untested."}, "notes": ["The surface stress is rough: in our test on one face of a metal, it went from 0.8 to 1.9 N/m with the mesh and the thickness.", "The cut leaves half of one plane on each side, and a face that ends in a whole plane can have very different values.", "The cut breaks 24.2 Zr–Zr (3.30 to 3.66 Å) and 20.2 Zr–Te (2.98 to 3.25 Å) bonds per nm², for the two new faces together.", "The slab is bare and stoichiometric. A learned potential (PET-OMat) chose its cut and starting positions, from which r²SCAN relaxed it. A reconstruction may have been missed, and no other thickness was tried.", "The values leave out spin–orbit coupling."], "values": {"surface_energy_J_per_m2": 1.29, "work_function_eV": 3.64, "tensile_surface_stress_averaged_over_directions_N_per_m": 1.0, "outer_atoms_move_out_from_slab_middle_A": {"Te": -0.12}}, "structure": {"cell": {"a": 7.035, "c": 12.981}, "sites": [["Zr", "4c", 0, 0, 0], ["Zr", "16l", 0.1649, 0.6649, 0.141], ["Si", "8h", 0.3712, 0.8712, 0], ["Te", "4a", 0, 0, 0.25]], "relaxed_in": "r²SCAN", "starting_structure": "a guess, made by putting other elements into another crystal's structure, and relaxing or resizing it with learned potentials", "slab": {"atoms": 64, "thickness_A": 13.0, "surface_cell": {"a": 7.04, "b": 14.07, "gamma": 90.0}}}, "ground_state": {"method": "r²SCAN", "program": "dft", "energy_above_hull_meV_per_atom": 0, "magnetic_order": "none"}, "notes_on_the_results": {"notes": ["Another cut of this face gives 1.32 J/m², as the mean of its two sides."]}, "run_times": {"this_property": ["The learned potential PET-OMat, first guess at the structure, which DFT may not use (16 atoms): 11 s on 4 vCPUs (Intel Xeon).", "The learned potential PET-OMat, screening and relaxations of candidate slabs, 3 runs (at most 112 atoms): from 50 s (1 face) to 2.9 min (13 faces) on 16 vCPUs, summing to 4.7 min.", "r²SCAN relaxation in a fixed cell, 7 runs (cell with vacuum): from 86 s (32 atoms, 36 k-points, 5 steps) to 8.7 min (96 atoms, 15 k-points, 6 steps) on 16 vCPUs (Intel Xeon), summing to 22 min.", "r²SCAN single point, 13 runs: from 35 s (16 atoms, 686 k-points) to 8.6 min (96 atoms, 28 k-points, cell with vacuum) on 16 vCPUs (Intel Xeon), summing to 31 min.", "Together these used 15 vCPU-hours.", "These runs were for 7 cuts of its faces together."]}}